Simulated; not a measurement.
{"formula": "Ba4BiSbAt2", "space_group": "P2/m", "property": "Mössbauer parameters", "of": {"nucleus": "121Sb"}, "method": {"name": "r²SCAN+rVV10", "program": "dft", "known_error": "In our tests its isomer shifts missed 16 measured ones by 0.5 mm/s on average, and its quadrupole couplings missed 83 measured ones of various elements, three of them Sb's, by 10% in the median."}, "notes": ["The parameters are for atoms at rest. Velocities are for the γ ray of 37.13 keV. The coupling is eQVzz, for the ground level's tabulated quadrupole moment Q of −543 mb (Stone, IAEA, INDC(NDS)-0833, 2021).", "The isomer shift is against InSb, from the density at the nucleus by a straight line that is fitted to the measured shifts of 16 sites. In our tests that line put InSb itself at +0.47 mm/s, and not at zero. How well it ranks similar crystals hasn't been tested.", "Spin–orbit coupling is left out, which can move the gradients at and beside Bi, Sb and At. In our tests it moved some heavy elements' by next to nothing, and Bi's in Bi₂Se₃ by over half.", "The remaining notes are on the crystal's structure and ground state.", "Nearly all the compounds of At from which the hull is built are copies of like elements' compounds, so a missing competing phase is likelier than usual.", "Spin–orbit coupling, left out unless a result names it, is strong in At. In our r²SCAN tests it raised four astatides' formation energies by 0.2 eV per At atom, lowered KAtF₄'s by as much, and narrowed the astatides' gaps by up to 0.9 eV.", "The ground state's two gaps alone don't show whether spin–orbit coupling has inverted the bands.", "Without spin–orbit coupling, the gap in r²SCAN+rVV10 of a compound of Pb, Bi or Po can be far wider than the real one, as it is in PbTe and Bi₂Te₃.", "With spin–orbit coupling a gap in r²SCAN+rVV10 is usually too narrow, unless the bands are inverted, so it needn't be nearer the real one than the gap without."], "structure": {"cell": {"a": 8.858, "b": 5.1, "c": 8.835, "beta": 109.42}, "sites": [["Ba", "2m", 0.2144, 0, 0.7359], ["Ba", "2n", 0.2156, 0.5, 0.2408], ["Bi", "1a", 0, 0, 0], ["Sb", "1f", 0, 0.5, 0.5], ["At", "1e", 0.5, 0.5, 0], ["At", "1g", 0.5, 0, 0.5]], "relaxed_in": "r²SCAN+rVV10", "starting_structure": "a guess, made by putting other elements into another crystal's structure, with its cell estimated from like compounds, by learned potentials and a fit to DFT's volumes"}, "values": {"sites": {"Sb": {"isomer_shift_mm_per_s": 1.14, "quadrupole_coupling_mm_per_s": -1.99, "Vzz_1e21_V_per_m2": 4.54, "asymmetry": 0.08, "Vzz_axis": "at 58° to its shortest bond (to Ba)"}}}, "ground_state": {"method": "r²SCAN+rVV10", "program": "dft", "energy_above_hull_meV_per_atom": 0, "magnetic_order": "none"}, "notes_on_the_results": {"notes": ["By Löwdin's projections, Sb's valence shell holds 1.53 s and 4.07 p electrons, of which the p orbital along the axis of Vzz holds 1.37 electrons, and the two across it 1.35 each on average. These counts move charge from anions to cations, so they compare only between sites with like neighbours, and to about 0.03 electron. In our tests an imbalance of under 0.2 electron followed the gradient poorly. In a few test crystals an s electron was worth about −19 mm/s of shift, and a p electron +1."]}, "run_times": {"this_property": ["r²SCAN+rVV10 single point with electric field gradients (8 atoms, 120 k-points): 54 s on 4 vCPUs (Intel Xeon).", "r²SCAN+rVV10 single point (8 atoms, 120 k-points): 73 s on 4 vCPUs (Intel Xeon).", "Together these used 8.5 vCPU-minutes."]}}